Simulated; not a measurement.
{"formula": "Mg2SeBr2", "space_group": "P-3m1", "property": "spin–orbit splittings at the band edges", "method": {"name": "r²SCAN with spin–orbit coupling", "program": "dft", "known_error": "In our tests on 11 semiconductors with no atom heavier than tellurium, r²SCAN's split-off energies were typically 5% under the measured ones (in Carrier and Wei, arXiv:cond-mat/0403409), while its gaps are usually too narrow, and its spin splittings have had only one test against measurement (Sakano et al., arXiv:1205.3005)."}, "notes": ["The bands, and so the gap, were made self-consistent with spin–orbit coupling, with no atom moved.", "The crystal has an inversion, which with time reversal keeps every level twofold, so no band's spins are split.", "The remaining notes are on the crystal's structure and ground state.", "The gap in r²SCAN+rVV10 is typically 20 to 30% too narrow, by our tests."], "values": {"r²SCAN_gap_without_the_coupling_eV": 3.69, "r²SCAN_gap_with_the_coupling_eV": 3.55, "valence_top_at": "Γ", "conduction_bottom_at": "M", "valence_spin_splitting_meV": 0, "valence_spin_splitting_coefficient_α_eV_Å": 0, "conduction_spin_splitting_meV": 0, "conduction_spin_splitting_coefficient_α_eV_Å": 0}, "structure": {"cell": {"a": 3.842, "c": 9.415}, "sites": [["Mg", "2d", "1/3", "2/3", 0.1681], ["Se", "1a", 0, 0, 0], ["Br", "2d", "1/3", "2/3", 0.6736]], "relaxed_in": "r²SCAN+rVV10", "starting_structure": "a calculated one from the Alexandria database"}, "ground_state": {"method": "r²SCAN+rVV10", "program": "dft", "energy_above_hull_meV_per_atom": 2, "magnetic_order": "none"}, "notes_on_the_results": {"notes": ["Without the coupling, neither edge is a threefold level that lies clear of the other bands, so no split-off energy is given."]}, "run_times": {"this_property": ["r²SCAN single point, 2 runs (5 atoms): 7 s (400 k-points) and 8 s (72 k-points) on 4 vCPUs (Intel Xeon).", "r²SCAN single point with band energies, 3 runs (5 atoms, 72 k-points): from 3 s (bands at 26 k-points) to 5 s (bands at 99 k-points) on 4 vCPUs (Intel Xeon), summing to 11 s.", "r²SCAN+SOC single point with band energies (5 atoms, 72 k-points, with a search for the band edges over many further k-points): 6 s on 16 vCPUs (Intel Xeon).", "Together these used 3.3 vCPU-minutes."]}}